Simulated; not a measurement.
{"formula": "Ba3Ca2Si2N6", "space_group": "C2/c", "property": "point defect", "of": {"defect": "N on Si's site"}, "method": {"name": "HSE06 supercell at one k-point, with the atoms held where r²SCAN left them after a search in PBEsol, and corrected for its size", "program": "VASP 6.6.1, with our DFT code for the band gap and the permittivities, and pydefect 0.10.1 for the correction"}, "notes": ["Charges from +1 to −3 were calculated, in a supercell of 78 atoms whose images lie 10.1 Å apart. There, at one mean-value k-point, away from Γ, VASP relaxed 21 defect structures with PBEsol, and then, with r²SCAN, the best at each charge that the defect held. A relaxation stops, often at its first step in the second functional, once it is predicted to gain under 4 meV more in the first or 8 meV in the second, and that gain is counted. One that runs out of steps may have up to 50 meV left. The size correction (after Kumagai and Oba) uses a static permittivity of 16.4 to 19.9 by axis.", "VASP then ran HSE06 on six of the defect's structures and on the perfect cell, with the atoms held. Those are the states that were stable in r²SCAN or might become so, and the hybrid hasn't tested any other charge. The valence-band top is the perfect cell's highest level, moved by r²SCAN's step from its k-point to the true top, and the gap of 2.6 eV is HSE06's by our DFT code.", "Only the nearest neighbours are listed, so longer bonds may be left out.", "The remaining notes are on the crystal's structure and ground state.", "The gap in r²SCAN is typically 20 to 30% too narrow, by our tests."], "caution": "Some of these results are doubtful; see the notes after them.", "structure": {"cell": {"a": 10.06, "b": 6.833, "c": 13.288, "beta": 101.51}, "sites": [["Ba", "4e", 0, 0.0964, 0.25], ["Ba", "8f", 0.0599, 0.2373, 0.9923], ["Ca", "8f", 0.152, 0.4406, 0.7174], ["Si", "8f", 0.221, 0.3511, 0.4205], ["N", "8f", 0.0637, 0.4535, 0.3707], ["N", "8f", 0.1671, 0.1036, 0.6613], ["N", "8f", 0.2126, 0.0908, 0.4461]], "relaxed_in": "r²SCAN", "starting_structure": "a calculated one from the Materials Project"}, "values": {"host_band_gap_eV": 2.63, "stable_charges": [1, -1, -2], "transition_levels": [{"charges": "+1/-1", "above_valence_band_eV": 1.53, "below_conduction_band_eV": 1.1}, {"charges": "-1/-2", "above_valence_band_eV": 2.57, "below_conduction_band_eV": 0.06}]}, "ground_state": {"method": "r²SCAN", "program": "our DFT code", "energy_above_hull_meV_per_atom": 0, "magnetic_order": "none"}, "notes_on_the_results": {"notes": ["As the Fermi level rises through the gap, the defect's charge goes from +1 to −1, then −2. (+1/−1) lies 1.53 eV above the valence-band top and 1.10 eV below the conduction-band bottom. It takes more than one electron at once (negative U), and there the charge 0 lies 0.37 eV higher. (−1/−2) lies 2.57 eV above the valence-band top and 0.06 eV below the conduction-band bottom.", "Counting from the valence-band top, the study from r²SCAN's energies, in the same gap, has (+1/−1) at 1.46 eV; (−1/−2) at 2.54 eV.", "At a charge of +1, it has 3 N at 1.34 to 1.38 Å, where Si had 4 N at 1.74 to 1.82 Å (of which 1 N is now 2.88 Å away), and lies 0.5 Å off the site. At a charge of −1, it has 2 N at 1.32 Å, where Si had 4 N at 1.74 to 1.82 Å (of which 2 N are now 2.80 to 3.27 Å away), and lies 1.1 Å off the site. At a charge of −2, with one unpaired electron and 44% of the atoms' spin on one N, it has 2 N at 1.38 Å, where Si had 4 N at 1.74 to 1.82 Å (of which 2 N are now 2.91 to 3.38 Å away), and lies 1.2 Å off the site.", "At a charge of −1, HSE06 leaves a force of 0.9 eV/Å, net of any in the perfect cell, on an atom, so that state might gain up to some tenths of an eV by relaxing.", "That near the conduction-band bottom, and at so high a charge, (−1/−2) may not lie in the gap at all, given the error of the correction for the cell's size.", "HSE06 often makes so wide a gap too narrow, by a few tenths of an eV or, in the widest, by over 2 eV, so levels may lie further from one edge or both than is given, and one just inside the true gap may be missed."], "on_the_method": {"known_error": "This sort of defect wasn't checked systematically, but donors' levels deeper than 0.1 eV were 0.3 eV from measured ones on average, and anion vacancies' 0.5 eV."}}, "run_times": {"this_property": ["Our DFT code, r²SCAN single point (26 atoms, 24 k-points): 15 s on 4 vCPUs (AMD EPYC).", "Our DFT code, HSE06 single point with band energies (26 atoms, 30 k-points, bands at 2 k-points): 3.7 min on 16 vCPUs (AMD EPYC).", "Our DFT code, r²SCAN single point with band energies (26 atoms, 42 k-points, bands at 4 k-points): 9 s on 16 vCPUs (AMD EPYC).", "Our DFT code, r²SCAN DFPT Γ-point phonons, permittivity and Born charges with their ground state (26 atoms, 36 k-points, further k-points of its own for the field's response): 2.3 min on 16 vCPUs (AMD EPYC).", "pydefect, finite-size charge corrections, 30 runs: 2 to 4 s each on 4 vCPUs, summing to 74 s.", "Its runs, timed or not, include those on the perfect crystal, and the semilocal search for the defect's structures."]}}